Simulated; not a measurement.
{"formula": "Tl6SeI4", "space_group": "P4/mnc", "property": "relaxed structure and ground state", "method": {"name": "revPBE", "program": "dft", "in_general": "The crystal is relaxed with density functional theory in a plane-wave PAW code, using revPBE, a GGA functional, with spin. DFT starts from a learned potential's guess (PET-MAD or PET-OMat) where that lies near the starting structure, and from the starting structure too where the guess goes far. A few collinear magnetic orders are tried wherever a moment survives, and the relaxation keeps the starting symmetry unless such an order lowers it. All this is at 0 K, for perfectly ordered crystals, without zero-point energy, spin–orbit coupling, a Hubbard U or long-range dispersion forces.", "caveats": ["Spin–orbit coupling, which is left out, may narrow this gap. In our tests on 202 insulators with thallium, pooled over methods from PBE and r²SCAN to hybrids and G₀W₀, it took 0.15 eV off the gap in the median, and up to 1.0."]}, "structure": {"cell": {"a": 10.179, "c": 10.336}, "sites": [["Tl", "4e", 0, 0, 0.2957], ["Tl", "8h", 0.0575, 0.2978, 0], ["Se", "2a", 0, 0, 0], ["I", "8g", 0.2093, 0.7093, 0.25]], "relaxed_in": "revPBE", "starting_structure": "a measured one from the Crystallography Open Database", "before_relaxation": {"space_group": "P4/mnc", "cell": {"a": 9.178, "c": 9.675}, "sites": [["Tl", "4e", 0, 0, 0.3054], ["Tl", "8h", 0.1095, 0.317, 0], ["Se", "2a", 0, 0, 0], ["I", "8g", 0.163, 0.663, 0.25]]}}, "values": {"volume_Å3_per_atom": 48.68, "density_g_per_cm3": 5.62, "formation_energy_eV_per_atom": -0.636, "band_gap_eV": 2.08, "least_direct_gap_eV": 2.08, "magnetic_order": "none"}, "measured": ["Measured at an unlisted temperature: a = 9.178 Å and c = 9.675 Å (Johnsen et al., Journal of the American Chemical Society, 2011; COD 4106340). The relaxed volume is 31.4% larger. In the measured cell, the relaxed fractional coordinates put the farthest atom 0.60 Å from its measured place. One Tl atom's 4 nearest I in the measured crystal lie at a mean of 3.48 Å, and in the relaxed one the same atoms lie at a mean of 3.68 Å. One Tl atom's nearest Se in the measured crystal lies at 2.95 Å, and in the relaxed one those two lie 3.06 Å apart. Either the calculation or the measurement may be at fault, since published coordinates are often much less sure than the cell."], "notes_on_the_results": {"notes": ["Relaxed Tl₆SeI₄: space group P4/mnc, 22 atoms in the primitive cell, 48.68 Å³ per atom, 5.62 g/cm³", "Neighbours: Tl1 has 1 Se at 3.06 Å and 4 I at 3.68 Å. Tl2 has 1 Se at 3.09 Å and 4 I (2 at 3.62 and 2 at 3.75 Å). Se has 6 Tl (2 at 3.06 and 4 at 3.09 Å). I has 6 Tl (2 at 3.62, 2 at 3.68 and 2 at 3.75 Å).", "DFT ends in this structure from a learned potential's guess, which lay near the starting structure.", "Formation energy: −0.636 eV per atom, from hcp Tl (space group P6_3/mmc), trigonal Se (space group P3_121) and solid I₂ (space group Cmce).", "Magnetism: no moments survive from a start with parallel spins.", "Band gap (revPBE): 2.08 eV, direct, at Γ. Spin–orbit coupling, which is left out, may narrow this gap. In our tests on 202 insulators with thallium, pooled over methods from PBE and r²SCAN to hybrids and G₀W₀, it took 0.15 eV off the gap in the median, and up to 1.0."]}, "run_times": {"this_calculation": ["revPBE single point (22 atoms, 3×3×3 k-mesh, spin-polarised): 31 s on 4 vCPUs (AMD EPYC).", "revPBE relaxation, 3 runs (22 atoms): from 6 s (3×3×3 k-mesh, 2 steps) to 16 s (3×3×3 k-mesh, 9 steps) on 16 vCPUs (AMD EPYC), summing to 29 s.", "revPBE single point with band energies (22 atoms, 3×3×3 k-mesh, bands at 30 k-points): 17 s on 16 vCPUs (AMD EPYC).", "revPBE single point with band energies (22 atoms, 3×3×3 k-mesh, bands at 3 k-points): 16 s on 4 vCPUs (AMD EPYC).", "Together these used 15 vCPU-minutes."]}}